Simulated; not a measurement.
{"formula": "LaScGe", "space_group": "I4/mmm", "property": "orbital make-up of the electronic states", "method": {"name": "r²SCAN, with Löwdin's projections of the states", "program": "our DFT code", "known_error": "In our tests on 61 crystals, our DFT code and VASP agreed within 0.05 eV on a centre and 1 point on a share nine times in ten, but another choice of orbitals often changes a share by 10 to 60% of itself, and typically moves a centre by 0.1 eV, or by 0.3 for an early metal's d and 0.7 for a metal's p."}, "notes": ["Our DFT code projects the states on free atoms' orbitals, made orthogonal by Löwdin's method, and our own script averages over energy, so counts and shares are approximate.", "A shell's centre is the mean energy of the middle 80% of its filled states, over all its element's atoms, and its marks are the means around their 10% and 90% points. Its count includes its share of the bonds, so a formally empty shell has one too.", "Energies are from the Fermi level, and states are counted down to −12 eV, or −17 for La 5d, Sc 3d, Ge 4s and Ge 4p. A shell may have gaps between its marks, so its centre is a mean and needn't be a level. Weight in a distant band can pull a mark far out, and the centre too.", "Densities of states are of both spins, and are converged to about 5%, except beside narrow peaks and in dips. Those at the Fermi level are averaged over about 0.1 eV, so beside a steep edge they take in its tail.", "The rest of the states lies in shells that aren't named, such as most elements' outer s, or in no orbital, as between the atoms. Most metals' empty p shells aren't projected on, so their neighbours' counts and shares take in part of that weight.", "The d shells of La and Sc are wide enough to take in part of the neighbours' states, so their weight in the filled states and at the Fermi level can be too high.", "The f shell of La is empty in the free atom, so its count is mixed in from other states, and its weight in the filled states and at the Fermi level depends much on the projection.", "The remaining notes are on the crystal's structure and ground state.", "r²SCAN can give a metal moments that are too large, or that the real one lacks, and can choose the wrong order."], "structure": {"cell": {"a": 4.371, "c": 16.371}, "sites": [["La", "4e", 0, 0, 0.1771], ["Sc", "4c", 0, 0.5, 0], ["Ge", "4e", 0, 0, 0.3819]], "relaxed_in": "r²SCAN", "starting_structure": "a calculated one from the Materials Project"}, "values": {"filled_shells": {"La 5d": {"electrons_per_atom": 2.2, "centre_eV": -1.56, "lower_mark_eV": -5.4, "upper_mark_eV": -0.3}, "La 4f": {"electrons_per_atom": 0.1, "centre_eV": -1.24, "lower_mark_eV": -3.6, "upper_mark_eV": -0.3}, "Sc 3d": {"electrons_per_atom": 1.7, "centre_eV": -1.42, "lower_mark_eV": -4.4, "upper_mark_eV": -0.2}, "Ge 4s": {"electrons_per_atom": 1.4, "centre_eV": -8.13, "lower_mark_eV": -8.6, "upper_mark_eV": -6.9}, "Ge 4p": {"electrons_per_atom": 3.2, "centre_eV": -1.93, "lower_mark_eV": -3.2, "upper_mark_eV": -0.9}}, "states_at_the_fermi_level_per_eV_per_atom": 0.51, "mean_states_per_eV_per_atom_in_ranges_from_the_fermi_level": {"−1.5 to 0 eV": 0.77, "−0.3 to 0 eV": 0.61, "0 to 0.3 eV": 0.52, "0 to 1.5 eV": 0.99}, "shares_at_the_fermi_level_percent": {"Sc 3d": 52, "La 5d": 31, "Ge 4p": 5, "La 4f": 3, "the rest": 8}, "states_at_the_fermi_level_per_eV_per_atom_of_its_element": {"La 5d": 0.47, "La 4f": 0.042, "Sc 3d": 0.79, "Ge 4s": 0.005, "Ge 4p": 0.082}}, "ground_state": {"method": "r²SCAN", "program": "our DFT code", "energy_above_hull_meV_per_atom": 0, "magnetic_order": "ferromagnetic"}, "notes_on_the_results": {"notes": ["Within 1.5 eV of the Fermi level the density of states, per eV and atom and averaged over about 0.1 eV, is highest (1.53) at +0.50 eV. Within 1.5 eV of the Fermi level it is lowest (0.51) at the Fermi level."]}, "run_times": {"this_property": ["Our DFT code, r²SCAN single point with density of states (6 atoms, 9×9×9 k-mesh, 16×16×16 k-mesh for the density of states, spin-polarised): 23 s on 16 vCPUs (AMD EPYC)."]}}